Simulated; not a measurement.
{"step": "Al(Me-amd)(CH3)2* → Al(Me-amd)(CH3)* + CH3*", "abbreviations": {"Me-amd": "N,N'-dimethylacetamidinate, C4H9N2"}, "face": "RhAl(110)", "about": "Part of a network of reactions for the thermal atomic layer deposition of RhAl on itself. The slab was cut from the crystal at rev-vdW-DF2's lattice (a = 2.990 Å), and is 6.4 Å thick, with its lowest 50% of atoms held and Al and Rh outermost. In rev-vdW-DF2 it had the lowest surface energy of 8 endings of 5 low-index faces that aren't polar, each in its smallest cell, at chemical potentials midway between those of the film's equilibria with its two neighbouring solids. In rev-vdW-DF2's tests of this slab with Cl, CO and an adatom, a finer k-mesh than the energies' moved an energy of adsorption by up to 0.04 eV (2.3%), a wider cell (where the site was the same) by 0.009 eV (0.5%), and more held layers by 0.06 eV (3.7%), where the percentages are of those energies' mean size.", "method": "Plane-wave PAW DFT in our DFT code. rev-vdW-DF2 made the structures and vibrations, from starts that learned potentials proposed, and r²SCAN+rVV10, optB88-vdW and RPBE are single points on those structures. optB88-vdW is close kin to rev-vdW-DF2, so their agreement shows little, and RPBE has no dispersion, so it binds large fragments too weakly. A star marks what is adsorbed. Each fragment is alone in its cell on a clean face, where a film that grows is crowded and rough. Energies are electronic, with no zero-point energy unless they say so. The slab is Al32Rh32, with its lowest 32 atoms held, in a cell of 1.01 nm² by 25 Å, with a dipole correction. Its k-mesh is 2×2 shifted for structures and 3×3 for energies, which are extrapolated from a Gaussian smearing of 0.2 eV. Each energy had a search for lower electronic states. rev-vdW-DF2's also tested for a magnet, and the other methods have spin only where it found one. Wavenumbers are with the slab held still, so by the reduced mass the stretch of a bond to one of its atoms is too low, by up to about half where that atom is much the lighter. Reactants and products are each at their lowest found, and apart, from runs that aren't among those timed here. Free molecules and solids were relaxed in rev-vdW-DF2 too, in cells and meshes of their own, and each method has one cutoff for them and the slab. Atoms count as bonded within 1.22 times the sum of their covalent radii plus 0.1 Å, and hollows of different stacking aren't told apart.", "search": "The learned potential PET-MAD began 18 scans and 40 guesses with the bonds half made, and refined the lowest, which it also tried at 24 other places. Another learned potential climbed from 32 copies of the lowest tops. DFT tried 4 of the lowest paths, and a lower one may exist. Moves between sites and conformers are taken to be faster than the step. One calculator jumped between all these structures, which is the likely cause of any warning on its trajectory's energy.", "known_errors": ["Against 15 barriers of small molecules on Ru, Rh, Ir and NiAl, derived from measurements (three are those of functionals that match molecular beams, one of them RPBE), the mean absolute error was 0.41 eV (46% of the mean size) in rev-vdW-DF2, 0.50 (55%) in r²SCAN+rVV10, 0.35 (39%) in optB88-vdW and 0.16 (18%) in RPBE. On average rev-vdW-DF2 put the 7 from the gas 0.56 eV (77%) too low, the 5 splittings on the surface 0.29 eV (31%) too low and the 3 recombinations 0.28 eV (22%) too high. In rev-vdW-DF2, 29 differences between them of over 0.2 eV (0.87 on average) were 58% off, and 86% had the right sign. So rev-vdW-DF2 missed our pass mark (0.2 eV and 25%, with differences under 50% off and 85% right in sign). RPBE met it. Trends between faces are barely tested. No measured case had a halogen, a precursor or a large ligand, or was on Mo or a silicide.", "In all 26 whole reactions that were checked against tabulated enthalpies (of metal halides, carbonyls and RuO₄), all four methods put the way from the gaseous precursor to the film too far uphill, by a mean 1.6 to 1.9 eV a molecule (47% to 57% of the mean size). Their spread doesn't show this error, and how it's shared among the steps is unknown.", "A random 162 steps were searched again on PET-MAD alone, about three times as hard and from another seed. In rev-vdW-DF2 its top was over 0.1 eV lower (about 14% of a typical barrier) in 24, and that much higher in 11. Only 10 of the lower ones were converged saddles that lead to the products, and those were at most 0.5 eV lower.", "As a test of the program alone, VASP made r²SCAN+rVV10 single points on the same structures for 1099 steps of smaller fragments without spin. Its barriers differed from our DFT code's by a mean 0.004 eV (0.6% of their mean size), and by at most 0.03."], "outcome": "The top is a saddle that was converged on DFT's forces, with a negative curvature along its mode. DFT relaxations from its two sides gave the structures before and after it. Those could stop at 0.05 eV/Å, so either may be a shelf and no true minimum.", "top_above_the_reactants_eV": {"rev-vdW-DF2": 0.16, "r²SCAN+rVV10": 0.13, "optB88-vdW": 0.25, "RPBE": 0.24, "range": "0.12 eV, 62% of their mean size (0.12 eV without RPBE)"}, "top_above_the_free_molecule_eV": {"rev-vdW-DF2": -1.51, "r²SCAN+rVV10": -1.76, "optB88-vdW": -1.48, "RPBE": 0.46, "range": "2.22 eV, 170% of their mean size (0.28 eV without RPBE)", "signs": "differ, but only by RPBE's"}, "reaction_energy_eV": {"rev-vdW-DF2": -0.31, "r²SCAN+rVV10": -0.37, "optB88-vdW": -0.24, "RPBE": -0.5, "range": "0.26 eV, 73% of their mean size (0.13 eV without RPBE)", "signs": "agree"}, "rates": {"about": "By transition-state theory, at kT/h over the highest in free energy of the top and the two sides, with no tunnelling, diffusion or count of equivalent paths. Where two fragments meet, a constant is per site, and is to be multiplied by both coverages. The adsorbate's atoms vibrate harmonically on a rigid slab, with imaginary modes and those under 50 cm⁻¹ raised to that, which understates the entropy of what is loosely bound.", "°C": [200, 300, 400], "forward": {"rev-vdW-DF2_zero_point_change_to_the_top_eV": -0.03, "rev-vdW-DF2_prefactor_over_the_top_at_300_°C_per_s": "3.5e+12", "log10_rate_constant_per_s": {"rev-vdW-DF2": [11.2, 11.4, 11.6], "r²SCAN+rVV10": [11.5, 11.7, 11.8], "optB88-vdW": [10.2, 10.6, 10.9], "RPBE": [10.3, 10.7, 11.0], "range": [1.3, 1.1, 0.9], "range_without_RPBE": [1.3, 1.1, 0.9]}}, "backward": {"rev-vdW-DF2_zero_point_change_to_the_top_eV": 0.03, "rev-vdW-DF2_prefactor_over_the_top_at_300_°C_per_s": "2.2e+11", "log10_rate_constant_per_s": {"rev-vdW-DF2": [6.1, 6.9, 7.6], "r²SCAN+rVV10": [5.8, 6.7, 7.4], "optB88-vdW": [5.8, 6.8, 7.4], "RPBE": [3.2, 4.6, 5.5], "range": [2.9, 2.3, 2.1], "range_without_RPBE": [0.3, 0.2, 0.2]}}, "from_the_gas": {"about": "Of an ideal gas that is trapped at every collision, and then either leaves or takes this step, on 15 sites a nm².", "collisions_per_site_and_s_at_10_Pa": [6800.0, 6200.0, 5700.0], "log10_chance_per_collision": {"rev-vdW-DF2": [0.0, 0.0, 0.0], "r²SCAN+rVV10": [0.0, 0.0, 0.0], "optB88-vdW": [0.0, 0.0, 0.0], "RPBE": [-13.7, -12.8, -12.0], "range": [13.7, 12.8, 12.0], "range_without_RPBE": [0.0, 0.0, 0.0]}}}, "in_rev-vdW-DF2": {"apart": {"Al(Me-amd)(CH3)2*": "Al to 1 Al and 2 Rh; N to 1 Al; N to 1 Rh", "Al(Me-amd)(CH3)*": "Al to 1 Al and 1 Rh; N to 1 Al", "CH3*": "C to 1 Al and 2 Rh"}, "along_the_path": {"before": {"eV_against_the_top_on_the_structures_mesh": -0.08, "parting_Al1–C2_Å": 2.22, "bonded": "Al to 2 Al and 2 Rh; C to 1 Rh; N to 1 Al (×2)"}, "top": {"eV_against_the_top_on_the_structures_mesh": 0.0, "parting_Al1–C2_Å": 2.77, "bonded": "Al to 2 Al and 2 Rh; C to 1 Rh; N to 1 Al (×2)"}, "after": {"eV_against_the_top_on_the_structures_mesh": -0.3, "parting_Al1–C2_Å": 4.46, "bonded": "Al to 2 Al and 2 Rh; C to 1 Rh; N to 1 Al (×2)"}}, "at_the_top": {"bonds_to_the_slab_Å": {"Al1–Rh(s)": [2.47, 2.51], "Al1–Al(s)": [2.75, 3.0], "C2–Rh(s)": [2.25], "N14–Al(s)": [2.18], "N20–Al(s)": [2.04]}, "own_bonds_Å": {"Al1–C6": 1.98, "Al1–N14": 2.08, "C10–N14": 1.49, "N14–C15": 1.39, "C15–C16": 1.51, "C15–N20": 1.32, "N20–C21": 1.47}, "bader_charge_e": -0.06, "bader_charges_e": {"Al1": 2.04, "C2": -0.33, "C6": -0.69, "C10": 0.28, "N14": -1.41, "C15": 0.96, "C16": 0.01, "N20": -1.3, "C21": 0.3}, "work_function_eV": {"clean": 5.05, "with_it": 3.58}, "d_band_centre_of_the_bonded_atoms_when_clean_eV": -1.61, "largest_move_of_a_slab_atom_Å": 0.28, "wavenumbers_cm-1": "55i 50 79 88 95 100 121 127 144 173 179 192 208 212 231 239 277 296 309 354 367 384 471 510 565 599 616 622 646 663 708 793 936 996 1010 1074 1086 1091 1104 1128 1169 1222 1285 1340 1347 1374 1393 1400 1401 1405 1406 1416 1430 1433 1443 1470 1512 2612 2884 2897 2919 2922 2936 2941 2955 2989 2989 2990 2997 3005 3037 3073", "structure_Å": "Al1 0.00 0.00 1.90; C2 -2.04 -1.88 1.89; H3 -2.87 -1.25 2.27; H4 -2.45 -2.93 1.88; H5 -1.31 -1.94 2.71; C6 -0.64 0.66 3.65; H7 -0.72 -0.11 4.42; H8 -1.64 1.12 3.52; H9 0.03 1.46 4.02; C10 2.54 -0.60 3.06; H11 2.81 0.27 2.46; H12 3.45 -1.20 3.21; H13 2.18 -0.23 4.03; N14 1.50 -1.37 2.33; C15 1.15 -2.58 2.91; C16 1.50 -2.81 4.36; H17 0.76 -3.44 4.85; H18 1.58 -1.87 4.91; H19 2.48 -3.32 4.44; N20 0.55 -3.53 2.22; C21 0.24 -4.78 2.92; H22 1.10 -5.18 3.48; H23 -0.62 -4.65 3.61; H24 -0.04 -5.54 2.17; Al(s) -1.85 1.29 -0.07; Al(s) 1.74 -1.24 0.17; Rh(s) 0.75 1.20 -0.13; Rh(s) -1.05 -1.23 -0.02; Al(s) 0.06 -3.57 0.24"}}, "notes": ["In RPBE the reactant lies above the free molecule at this structure, so that method's rates here mean little.", "No barrier was sought between the gas and its adsorbed state."], "run_times": ["a search for a fragment's poses with the learned potential PET-MAD (88 atoms): 772 s on 16 vCPUs (AMD EPYC).", "a search for a step's saddles with the learned potential PET-MAD (88 atoms): 1,985 s on 16 vCPUs (Intel Xeon).", "rev-vdW-DF2 search for a saddle and its ends in our DFT code, with the learned potential PET-MAD choosing the steps, 2 runs (88 atoms): 632 to 752 s each on 16 vCPUs (AMD EPYC, Intel Xeon).", "rev-vdW-DF2 relaxation of a slab in our DFT code (64 atoms): 21 s on 16 vCPUs (AMD EPYC).", "rev-vdW-DF2 single point on a slab in our DFT code, with a search for lower electronic states, 3 runs (64 to 88 atoms): 12 to 181 s each on 16 vCPUs (AMD EPYC).", "r²SCAN+rVV10 single point on a slab in our DFT code, with a search for lower electronic states, 2 runs (64 to 88 atoms): 72 to 123 s each on 16 vCPUs (AMD EPYC).", "optB88-vdW single point on a slab in our DFT code, with a search for lower electronic states, 2 runs (64 to 88 atoms): 21 to 69 s each on 16 vCPUs (AMD EPYC, Intel Xeon).", "RPBE single point on a slab in our DFT code, with a search for lower electronic states, 2 runs (64 to 88 atoms): 18 to 25 s each on 16 vCPUs (AMD EPYC).", "searches for saddles and their ends with a learned potential, and not DFT (88 atoms): 22 s on one shared H100.", "rev-vdW-DF2 force constants of an adsorbate by finite differences in our DFT code, 4 runs (88 atoms): 376 to 648 s each on 16 vCPUs (AMD EPYC, Intel Xeon)."]}